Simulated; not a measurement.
{"formula": "TaRuAs", "space_group": "F-43m", "property": "self-trapping of a carrier as a small polaron", "of": {"carrier": "electron"}, "method": {"name": "r²SCAN supercell at one k-point, searched from several distortions in PBEsol, with the carrier's self-interaction avoided by taking its energy from an orbital of the distorted, neutral cell and its forces from a run with a twentieth of it", "program": "VASP 6.6.1, with our DFT code for the permittivities", "known_error": "In 34 cases in oxides and halides, of which only three were free holes, it agreed with measurement on whether a carrier traps itself."}, "notes": ["A starting distortion around a single atom was calculated for Ta and Ru, and for no other element.", "The values leave out spin–orbit coupling."], "structure": {"cell": {"a": 5.934}, "sites": [["Ta", "4a", 0, 0, 0], ["Ru", "4c", 0.25, 0.25, 0.25], ["As", "4b", 0.5, 0.5, 0.5]], "relaxed_in": "r²SCAN", "starting_structure": "a calculated one from the Alexandria database"}, "values": {"trapping_energy_eV": 0.0}, "ground_state": {"method": "r²SCAN", "program": "our DFT code", "energy_above_hull_meV_per_atom": 0, "magnetic_order": "none"}, "notes_on_the_results": {"notes": ["The supercell has 48 atoms, and its images lie 10.3 Å apart. In that cell, at one mean-value k-point, away from Γ, VASP relaxed two starting distortions with PBEsol, in which none bound the electron, and then the likeliest of them with r²SCAN. In r²SCAN, at that k-point, the undistorted cell's lowest empty orbital is 78% on Ta and 21% on Ru, counting only what lies within spheres about the atoms, which would miss much of it if it is s-like.", "No self-trapped electron was found. From the likeliest starting structure it spread too far to count as localised in both functionals, even when the forces that it exerts on the atoms were artificially increased. So the trapping energy is given as 0. A large polaron, wider than the cell, isn't ruled out.", "The remaining notes are on the crystal's structure and ground state.", "At its size, the gap in r²SCAN is typically 20 to 40% too narrow, by our tests, and can be under half the real one."]}, "run_times": {"this_property": ["Our DFT code, r²SCAN single point (3 atoms, 6×6×6 k-mesh): 5 s on 4 vCPUs (Intel Xeon).", "Our DFT code, r²SCAN DFPT Γ-point phonons, permittivity and Born charges with their ground state (3 atoms, 432 k-points, further k-points of its own for the field's response): 23 s on 4 vCPUs (AMD EPYC)."]}}